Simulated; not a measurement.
{"formula": "Zr2PdGe2", "space_group": "P4/mbm", "property": "optical response and colour of a metal", "method": {"name": "r²SCAN", "program": "dft", "known_error": "In our tests on 21 metals, its reflectance near 633 nm missed the measured one by 4 percentage points in the median, but by 19 to 28 in copper, TiN and AuAl₂, and in an earlier test by 38 in VN."}, "notes": ["The spectrum is that of independent particles, without local fields or spin–orbit coupling. The free electrons' damping isn't calculated, but taken as 0.1 eV. The transitions between bands are smeared by 0.1 eV, and their lifetimes, which would smooth peaks and dips, are left out.", "A reflectance is a flat surface's at normal incidence, and the colour is that of its mirror reflection in daylight. They and ε are means over polarisations. The film is free-standing and has that mean ε, and the sunlight is AM1.5G. The sphere is far smaller than the wavelength, and a value for a range is a mean over photon energy.", "The lowest plasmon is taken as the first energy at which ε₁ rises through zero with an ε₂ under 2, or under 5 if that zero is sharp. The strongest peak of energy loss can lie far higher. Over 8 eV ε₁ often grazes zero, so the plasmon can be many eV wide, and another zero could have counted. Its energy hasn't been tested against measurement."], "structure": {"cell": {"a": 6.632, "c": 4.064}, "sites": [["Zr", "4g", 0.1732, 0.6732, 0], ["Pd", "2b", 0, 0, 0.5], ["Ge", "4h", 0.3677, 0.8677, 0.5]], "relaxed_in": "r²SCAN", "starting_structure": "a calculated one from the Alexandria database"}, "values": {"unscreened_plasma_energy_of_free_electrons_eV": 2.51, "least_unscreened_plasma_energy_over_polarisations_eV": 2.46, "polarisation_of_plasmon_and_onset": "none, as they are those of the mean ε", "lowest_plasmon_eV": 17.28, "interband_onset_eV": null, "reflectance_percent": {"450 nm": 44, "550 nm": 45, "633 nm": 46, "650 nm": 47}, "permittivity_at_633_nm": {"ε1": 5.4, "ε2": 17}, "interband_ε2": {"0.5 eV": 37, "0.75 eV": 36, "1 eV": 38, "1.25 eV": 31, "1.5 eV": 23, "2 eV": 16, "3 eV": 15, "5 eV": 11}, "colour_CIELAB": {"L*": 73, "a*": 0, "b*": 1, "C*": 1}, "sunlight_absorbed_by_an_opaque_piece_percent": 49, "daylight_through_a_10_nm_film_percent": 27, "width_of_hyperbolic_range_eV": 0.0, "absorption_of_a_small_sphere_in_water_um2_per_um3": {"400 to 700 nm": 13, "700 to 1350 nm": 5.2}, "mean_interband_ε2_from_800_to_2500_nm": 32}, "ground_state": {"method": "r²SCAN", "program": "dft", "energy_above_hull_meV_per_atom": 89, "magnetic_order": "none"}, "notes_on_the_results": {"notes": ["The mean ε₁ first rises through zero at 0.32 eV, but with an ε₂ of 54 that is too damped to count as a plasmon. The lowest zero that is sharp, or has little loss, is the plasmon at 17.28 eV.", "The mean ε₂ of the transitions between bands is already over 1 at 0.3 eV, the lowest energy that is looked at, so no onset is given. A clear window, in which it stays under 1 just above the plasmon, is looked for only where the plasmon lies under 5 eV.", "At 633 nm, depending on the polarisation, it reflects 47% across c and 45% along c, a contrast of 2 points.", "The absorption of a small sphere of it in water has no strong, clear peak between 0.5 and 5 eV, but rises to 43 μm² per μm³ by 5 eV. The sphere's plasmon needs ε₁ near −3.5 and a small ε₂.", "From 4.46 eV to 5.83 eV, ε₁ is negative for one polarisation and positive for another, and that is the widest of several such stretches. But to count as hyperbolic it has to be larger in size than ε₂ in both, and no such range is 0.05 eV wide. Within that stretch it comes nearest at 5.62 eV, where ε is −1.2 + 10i across c and 1.4 + 12i along c."]}, "run_times": {"this_property": ["r²SCAN single point with independent-particle optics (10 atoms, 350 k-points, 175-point k-mesh for the optics, 155 bands, k·p interpolation between the k-points): 1.7 min on 4 vCPUs (Intel Xeon)."]}}